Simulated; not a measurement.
{"formula": "C32H28N2S4", "space_group": "P-1", "property": "Bader charges", "method": {"name": "r²SCAN+rVV10, with Bader's analysis of the density", "program": "our DFT code", "known_error": "In our tests on over 100 crystals, our DFT code's and VASP's mean charges of an element differed by 0.01 e in the median, and by about 0.3 e at most, in perchlorates, where our DFT code's match a calculation with all the electrons."}, "notes": ["Sites are numbered by element in the order of the structure's list, and are given only where an element's atoms differ by 0.05 e or more.", "A Bader charge is not an oxidation state: in a salt it's usually smaller, and in an alloy it also counts how the atoms share the space.", "Our own script averages the atoms' charges, and gives any maximum of the density on a bond between two like atoms of a non-metal or metalloid to those atoms.", "The remaining notes are on the crystal's structure and ground state.", "In a crystal of molecules, the gap in r²SCAN+rVV10 was typically 35 to 45% narrower than by G₀W₀ in our tests."], "structure": {"cell": {"a": 6.329, "b": 9.565, "c": 11.847, "alpha": 90.08, "beta": 103.27, "gamma": 106.97}, "sites": [["C", "2i", 0.0109, 0.189, 0.2504], ["C", "2i", 0.0529, 0.4289, 0.3342], ["C", "2i", 0.1397, 0.3355, 0.2813], ["C", "2i", 0.1616, 0.6216, 0.6427], ["C", "2i", 0.1692, 0.1932, 0.5679], ["C", "2i", 0.2041, 0.8615, 0.726], ["C", "2i", 0.2095, 0.2602, 0.6779], ["C", "2i", 0.2564, 0.163, 0.0896], ["C", "2i", 0.2891, 0.7675, 0.6729], ["C", "2i", 0.3389, 0.6915, 0.0087], ["C", "2i", 0.3375, 0.1471, 0.5356], ["C", "2i", 0.3861, 0.0783, 0.0427], ["C", "2i", 0.4111, 0.7637, 0.2754], ["C", "2i", 0.4207, 0.2837, 0.7565], ["C", "2i", 0.4265, 0.8536, 0.003], ["C", "2i", 0.454, 0.8319, 0.3856], ["H", "2i", 0.0061, 0.1763, 0.507], ["H", "2i", 0.0778, 0.2945, 0.704], ["H", "2i", 0.1567, 0.5414, 0.3592], ["H", "2i", 0.1281, 0.1849, 0.0183], ["H", "2i", 0.1751, 0.6632, 0.0319], ["H", "2i", 0.2273, 0.5482, 0.6009], ["H", "2i", 0.2487, 0.7498, 0.2147], ["H", "2i", 0.3048, 0.9749, 0.7497], ["H", "2i", 0.3084, 0.3778, 0.2658], ["H", "2i", 0.3155, 0.6323, 0.9256], ["H", "2i", 0.3039, 0.0945, 0.4496], ["H", "2i", 0.3223, 0.8685, 0.4095], ["H", "2i", 0.3707, 0.2676, 0.1323], ["H", "2i", 0.457, 0.8093, 0.6564], ["N", "2i", 0.317, 0.9333, 0.0451], ["S", "2i", 0.1091, 0.0568, 0.1912], ["S", "2i", 0.4605, 0.3804, 0.8904]], "relaxed_in": "r²SCAN+rVV10", "starting_structure": "a measured one from the Crystallography Open Database"}, "values": {"mean_charges_e": {"C": 0.02, "H": 0.06, "N": -1.29, "S": 0.07}, "charges_of_unlike_sites_e": {"C1": -0.18, "C2": -0.04, "C3": -0.03, "C4": -0.05, "C5": -0.03, "C6": -0.03, "C7": -0.03, "C8": -0.1, "C9": -0.06, "C10": -0.09, "C11": -0.04, "C12": 0.61, "C13": -0.02, "C14": -0.19, "C15": 0.59, "C16": -0.04, "H1": 0.07, "H2": 0.05, "H3": 0.06, "H4": 0.1, "H5": 0.07, "H6": 0.05, "H7": 0.06, "H8": 0.07, "H9": 0.05, "H10": 0.08, "H11": 0.05, "H12": 0.05, "H13": 0.06, "H14": 0.06}, "mean_basin_volumes_Å3": {"C": 10.5, "H": 6.3, "N": 13.9, "S": 25.4}}, "ground_state": {"method": "r²SCAN+rVV10", "program": "our DFT code", "energy_above_hull_meV_per_atom": 180, "magnetic_order": "none"}, "notes_on_the_results": {"notes": ["The basins leave out 3% of the cell, where the density is under 0.001 electrons per bohr³."]}, "run_times": {"this_property": ["Our DFT code, r²SCAN+rVV10 single point with Bader charges (66 atoms, 72 k-points): 25 s on 16 vCPUs (AMD EPYC)."]}}